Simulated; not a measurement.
{"formula": "InP", "space_group": "F-43m", "property": "relaxed structure and ground state", "method": {"name": "r²SCAN+D4", "program": "dft", "in_general": "The crystal is relaxed with density functional theory in a plane-wave PAW code, using r²SCAN+D4, with spin. That is r²SCAN, a meta-GGA functional, with the D4 correction for dispersion forces. DFT starts from a learned potential's guess (PET-MAD or PET-OMat) where that lies near the starting structure, and from the starting structure too where the guess goes far. A few collinear magnetic orders are tried wherever a moment survives, and the relaxation keeps the starting symmetry unless such an order lowers it. All this is at 0 K, for perfectly ordered crystals, without zero-point energy, spin–orbit coupling or a Hubbard U. D4 adds an attraction between pairs of atoms, whose strength goes by their elements, their numbers of neighbours and their estimated charges, and a term for triples. For many elements the pairs' strength can change abruptly with the number of neighbours, which put steps of up to 40 meV per atom in the energies of their measured crystals as we scaled the cells. Such steps turned up with Be, Na, Mg, K, Ca, Cr, Mn, Fe, Co, Ni, Rb, Sr, Tc, Ru, Pd, In, Sn, Cs, Ba, Eu, Re, Os, Tl and Pb, though seldom with some of them. Smaller ones, of up to about 7 meV per atom, also turned up with some of the other elements, most often Mo and W."}, "notes": ["The dispersion term of r²SCAN+D4 can change abruptly with an atom's number of neighbours. As we scaled measured crystals' cells, this put steps of up to 8 meV per atom in the energies of some with In. We didn't check this crystal or its elements' references for such a step. One could make its cell and energy wrong."], "structure": {"cell": {"a": 5.888}, "sites": [["In", "4a", 0, 0, 0], ["P", "4c", 0.25, 0.25, 0.25]], "relaxed_in": "r²SCAN+D4", "starting_structure": "a measured one from the Crystallography Open Database", "before_relaxation": {"space_group": "F-43m", "cell": {"a": 5.869}, "sites": [["In", "4a", 0, 0, 0], ["P", "4c", 0.25, 0.25, 0.25]]}}, "values": {"volume_Å3_per_atom": 25.51, "density_g_per_cm3": 4.74, "formation_energy_eV_per_atom": -0.368, "band_gap_eV": 1.08, "least_direct_gap_eV": 1.08, "magnetic_order": "none"}, "measured": ["Measured at an unlisted temperature: a = 5.869 Å (Wyckoff, Crystal Structures, volume 1, 1963; COD 9008852). The relaxed volume is 1.0% larger."], "notes_on_the_results": {"notes": ["Relaxed InP: space group F-43m, 2 atoms in the primitive cell, 25.51 Å³ per atom, 4.74 g/cm³", "Neighbours: In has 4 P at 2.55 Å [InP₄ tetrahedron]. P has 4 In at 2.55 Å.", "Formation energy: −0.368 eV per atom, from fcc In (space group Fm-3m, not its usual form) and black P (space group Cmce; measured enthalpies start from red P or else from white P, which lies higher).", "Magnetism: no moments survive from a start with parallel spins.", "Band gap (r²SCAN+D4): 1.08 eV, direct, at Γ."]}, "run_times": {"this_calculation": ["r²SCAN+D4 single point, 2 runs (2 atoms): 1 s (9×9×9 k-mesh) and 3 s (6×6×6 k-mesh, spin-polarised) on 4 vCPUs (Intel Xeon).", "r²SCAN+D4 relaxation (2 atoms, 6×6×6 k-mesh, 4 steps): 3 s on 4 vCPUs (Intel Xeon).", "r²SCAN+D4 single point with band energies, 2 runs (2 atoms, 6×6×6 k-mesh): 1 s (bands at 8 k-points) and 2 s (bands at 45 k-points) on 4 vCPUs (Intel Xeon).", "Together these used 40 vCPU-seconds."]}}